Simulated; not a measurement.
{"formula": "BiZrSbO6", "space_group": "P-31c", "property": "band gap", "method": {"name": "HSE06, without phonons or spin–orbit coupling, but for the values that name the coupling", "program": "dft", "known_error": "In our tests on 56 compounds of Tl, Pb or Bi, HSE06 without spin–orbit coupling missed the measured gap by 0.5 eV on average, and was usually too wide."}, "notes": ["The change that spin–orbit coupling makes to the gap is from HSE06 made self-consistent with it.", "In our tests on 16 gaps under 4 eV, HSE06 with the coupling was 0.2 eV narrower than measured on average, and it can be 1 eV narrower in an ionic crystal."], "values": {"band_gap_eV": 3.42, "gap_type": "direct", "valence_top_at": "Γ", "conduction_bottom_at": "Γ", "least_direct_gap_eV": 3.42, "band_gap_with_spin_orbit_eV": 3.09, "least_direct_gap_with_spin_orbit_eV": 3.09}, "structure": {"cell": {"a": 5.432, "c": 9.808}, "sites": [["Bi", "2b", 0, 0, 0], ["Zr", "2c", "1/3", "2/3", 0.25], ["Sb", "2d", "2/3", "1/3", 0.25], ["O", "12i", 0.0157, 0.3717, 0.6389]], "relaxed_in": "r²SCAN", "starting_structure": "a calculated one from the Alexandria database"}, "ground_state": {"method": "r²SCAN", "program": "dft", "energy_above_hull_meV_per_atom": 89, "band_gap_eV": 2.64, "band_gap_with_spin_orbit_eV": 2.37, "magnetic_order": "none"}, "run_times": {"this_property": ["HSE06 single point with band energies (18 atoms, 48 k-points, bands at 2 k-points): 32 s on 16 vCPUs (AMD EPYC).", "HSE06 single point (18 atoms, 18 k-points): 13 s on 16 vCPUs (AMD EPYC).", "HSE06+SOC single point (18 atoms, 18 k-points): 59 s on 16 vCPUs (AMD EPYC).", "Together these used 28 vCPU-minutes."]}}